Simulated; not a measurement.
{"formula": "Cu3Ni4ZrO12", "space_group": "Im-3", "property": "magnetic ground state among collinear orders", "method": {"name": "r²SCAN+U (U = 3 eV on Cu and 2.4 eV on Ni)", "program": "dft", "known_error": "On oxides and halides with a U in our tests, it told rightly whether a magnet has a net moment or is an antiferromagnet in 158 of 184, missed measured ordered moments by 0.3 μB on average, and gave an order to 10 of 11 that really have none. Its competing phases and elements may have used any of our builds. Put on one zero, their energies agreed within 0.13 meV per atom in nine of ten, but about one magnetic run in fifty ended in another state."}, "notes": ["The moments are spins alone, and a site's is that within a sphere whose radius is about 0.4 of its atom's shortest bond.", "The polarisation is averaged over about 0.1 eV."], "caution": "Some of these results are doubtful; see the notes after them.", "structure": {"cell": {"a": 7.162}, "sites": [["Cu", "6b", 0, 0.5, 0.5], ["Ni", "8c", 0.25, 0.25, 0.25], ["Zr", "2a", 0, 0, 0], ["O", "24g", 0, 0.1671, 0.2963]], "relaxed_in": "r²SCAN+U (U = 3 eV on Cu and 2.4 eV on Ni)", "starting_structure": "a calculated one from the Open Quantum Materials Database"}, "values": {"magnetic_order": "ferromagnetic", "kind_of_order_is_decided_in_this_method": true, "net_moment_μB_per_formula_unit": 5.0, "magnetisation_T": 0.32, "site_moments_μB": {"Cu": 0.33, "Ni": 1.14, "O": -0.06}, "spin_polarisation_at_fermi_level_percent": 100, "whole_band_gap_of_the_insulating_spin_eV": 1.94, "list_of_orders": [{"order": "parallel spins", "energy_meV_per_magnetic_atom": 0}, {"order": "spins opposed in 1/3 of the Ni–Ni pairs at 3.58 Å and half at 5.06 Å", "energy_meV_per_magnetic_atom": 72}, {"order": "spins opposed in 1/3 of the Ni–Ni pairs at 3.58 Å and 2/3 at 5.06 Å", "energy_meV_per_magnetic_atom": 116}, {"order": "spins opposed in half of the Ni–Ni pairs at 3.58 Å and half at 5.06 Å", "energy_meV_per_magnetic_atom": 177}, {"order": "spins opposed in all of the Ni–Ni pairs at 3.58 Å and none at 5.06 Å", "energy_meV_per_magnetic_atom": 336}]}, "ground_state": {"method": "r²SCAN+U", "program": "dft", "energy_above_hull_meV_per_atom": 93}, "notes_on_the_results": {"notes": ["By their coarse meshes of k-points, the list's energies can be several meV off.", "This is the lowest state found from 13 collinear starts. The list's distances and energies, per Ni, are from rougher runs with fewer k-points, on the structure relaxed from parallel spins. With the two compared states relaxed and with the full k-points, the best other state lies 61 meV per Ni higher. The list leaves out further states, from +232 up.", "The Ni ions lie on a symmetry axis and, by a rough count from the net moment, may have their d level partly filled, and no run started from a Jahn–Teller distortion that alternates from ion to ion. So r²SCAN+U could have missed a gap that needs such a distortion, or an order of the orbitals or charges.", "The electrons with a U may settle in several states, and this is the lowest that a search found in this cell.", "It is a half-metal, with its gap in the minority spin.", "The crystal comes out as a metal with its U, which suits insulators: a U favours moments, and an order of charges or orbitals that would open a gap can be missed."]}}